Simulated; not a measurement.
{"formula": "CeGd2TaO7", "space_group": "Cmcm", "property": "band gap", "method": {"name": "HSE06, without phonons or spin–orbit coupling", "program": "dft", "known_error": "We have no test on such magnets, and in our tests on 44 magnetic insulators of 3d metals HSE06 missed the measured gap by 0.7 eV on average."}, "notes": ["Spin–orbit coupling, which is left out, splits a partly filled f shell, and may change this gap markedly.", "The remaining notes are on the crystal's structure and ground state.", "r²SCAN+U can choose the wrong magnetic order, or give one to a crystal that really has none."], "caution": "The crystal's structure or ground state is in some doubt; see the notes after the results.", "structure": {"cell": {"a": 7.586, "b": 10.665, "c": 7.619}, "sites": [["Ce", "4a", 0, 0, 0], ["Gd", "8g", 0.233, 0.2669, 0.25], ["Ta", "4b", 0, 0.5, 0], ["O", "4c", 0, 0.1407, 0.25], ["O", "4c", 0, 0.4397, 0.25], ["O", "4c", 0, 0.8662, 0.25], ["O", "16h", 0.1912, 0.3754, 0.5315]], "relaxed_in": "r²SCAN+U (U = 1 eV on Ce)", "starting_structure": "a guess, made by putting other elements into another crystal's structure, and relaxing or resizing it with learned potentials"}, "values": {"band_gap_eV": 3.14, "gap_type": "direct", "valence_top_at": "Γ", "conduction_bottom_at": "Γ", "least_direct_gap_eV": 3.14, "band_gap_with_spin_orbit_eV": null, "sizes_of_the_largest_moments_within_atomic_spheres_μB": {"Gd": 6.84, "Ce": 0.94}}, "ground_state": {"method": "r²SCAN+U", "program": "dft", "energy_above_hull_meV_per_atom": 0, "band_gap_eV": 1.54, "band_gap_with_spin_orbit_eV": 1.4, "magnetic_order": "antiferromagnetic", "kind_of_order_is_decided_in_this_method": false}, "notes_on_the_results": {"notes": ["HSE06 with spin–orbit coupling isn't set up here for magnets. The change that the coupling makes in r²SCAN+U would leave a gap of 3.00 eV, but what it does to this partly filled shell there needn't hold in HSE06.", "The remaining notes are on the crystal's structure and ground state.", "The magnetic order is undecided, since the lowest states are too close to rank with confidence."]}, "run_times": {"this_property": ["HSE06 single point with band energies (22 atoms, 36 k-points, bands at 5 k-points, spin-polarised): 23 min on 16 vCPUs (Intel Xeon)."]}}